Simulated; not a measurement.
{"formula": "CoTa2O6", "space_group": "P321", "property": "electric field gradients and quadrupole couplings", "method": {"name": "r²SCAN+U (U = 2.3 eV on Co)", "program": "dft", "known_error": "In our tests on 74 crystals, none a known magnet or with a U, 83 quadrupole couplings lay typically 10% from the measured ones, but small ones can be far off, and in four salts with nearly degenerate d orbitals Fe's Mössbauer splittings were mostly 1.6 to 3 times too large."}, "notes": ["The gradients are for atoms at rest. Vzz is the tensor's principal value of largest size. A coupling is the size of eQVzz/h, for the isotope's tabulated quadrupole moment Q (Stone, IAEA, INDC(NDS)-0833, 2021). A site's number counts its element's sites in the structure's order.", "Spin–orbit coupling is left out, which can move the gradients at and beside Ta. In our tests it moved some heavy elements' by next to nothing, and Bi's in Bi₂Se₃ by over half.", "The gradients are those of the magnetic state, whose order, uneven filling of the orbitals or slight distortion can give a site a gradient or an asymmetry that the structure's symmetry forbids. Where it makes a site's atoms differ, the largest is given. An NQR line leaves out the hyperfine field of that order, which would split it.", "The remaining notes are on the crystal's structure and ground state.", "In our tests on oxides, the gap in r²SCAN with a U missed measured ones by 0.5 eV on average, and was about as often too wide as too narrow.", "r²SCAN+U can choose the wrong magnetic order, or give one to a crystal that really has none."], "caution": "Some of these results are doubtful; see the notes after them.", "structure": {"cell": {"a": 8.715, "c": 4.56}, "sites": [["Co", "1a", 0, 0, 0], ["Co", "2d", "1/3", "2/3", 0.4943], ["Ta", "3e", 0.6394, 0, 0], ["Ta", "3f", 0.3054, 0, 0.5], ["O", "6g", 0.0992, 0.542, 0.7387], ["O", "6g", 0.1127, 0.8791, 0.7635], ["O", "6g", 0.2102, 0.7804, 0.2568]], "relaxed_in": "r²SCAN+U (U = 2.3 eV on Co)", "starting_structure": "a calculated one from the Alexandria database"}, "values": {"sites": {"Co1": {"Vzz_1e21_V_per_m2": 10.1, "asymmetry": 0.0, "Vzz_axis": "along c", "isotope": "59Co", "quadrupole_coupling_size_MHz": 103, "highest_NQR_line_MHz": 22.1}, "Co2": {"Vzz_1e21_V_per_m2": 9.83, "asymmetry": 0.0, "Vzz_axis": "along c", "isotope": "59Co", "quadrupole_coupling_size_MHz": 99.9, "highest_NQR_line_MHz": 21.4}, "Ta1": {"Vzz_1e21_V_per_m2": -10.5, "asymmetry": 0.74, "isotope": "181Ta", "quadrupole_coupling_size_MHz": 802, "highest_NQR_line_MHz": 162}, "Ta2": {"Vzz_1e21_V_per_m2": 15.8, "asymmetry": 0.91, "isotope": "181Ta", "quadrupole_coupling_size_MHz": 1214, "highest_NQR_line_MHz": 237}, "O1": {"Vzz_1e21_V_per_m2": -3.67, "asymmetry": 0.12, "isotope": "17O", "quadrupole_coupling_size_MHz": 2.27, "highest_NQR_line_MHz": 0.68}, "O2": {"Vzz_1e21_V_per_m2": -3.26, "asymmetry": 0.29, "isotope": "17O", "quadrupole_coupling_size_MHz": 2.02, "highest_NQR_line_MHz": 0.596}, "O3": {"Vzz_1e21_V_per_m2": -3.9, "asymmetry": 0.94, "isotope": "17O", "quadrupole_coupling_size_MHz": 2.41, "highest_NQR_line_MHz": 0.645}}}, "ground_state": {"method": "r²SCAN+U", "program": "dft", "energy_above_hull_meV_per_atom": 12, "magnetic_order": "ferrimagnetic", "kind_of_order_is_decided_in_this_method": false}, "notes_on_the_results": {"notes": ["By Löwdin's projections, Co1's d orbitals hold 7.22 electrons, and dxy + dx²−y² − (dxz + dyz)/2 − dz² is +0.33, with z along the axis of Vzz; Co2's d orbitals hold 7.22 electrons, and dxy + dx²−y² − (dxz + dyz)/2 − dz² is +0.33, with z along the axis of Vzz. These counts move charge from anions to cations, so they compare only between sites with like neighbours, and to about 0.03 electron. A positive imbalance makes Vzz more positive, but uneven p orbitals, which aren't counted, often outweigh it.", "Where the asymmetry is near 1, Vzz's sign and axis say little.", "The remaining notes are on the crystal's structure and ground state.", "The crystal lies 12 meV per atom above another structure of this formula, one from the Materials Project in space group P4_2/mnm.", "The magnetic order is undecided, since the lowest states are too close to rank with confidence.", "The electrons with a U may settle in several states, and this is the lowest that a search found in this cell."]}, "run_times": {"this_property": ["r²SCAN+U single point with electric field gradients (27 atoms, 200 k-points, spin-polarised): 58 s on 16 vCPUs (AMD EPYC).", "r²SCAN+U single point (27 atoms, 200 k-points, spin-polarised): 80 s on 16 vCPUs (AMD EPYC).", "Together these used 37 vCPU-minutes."]}}